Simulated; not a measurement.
{"reaction": "[Cu(H₂O)₆]²⁺ + C₇H₃NO₄²⁻ ⇌ [Cu(C₇H₃NO₄)(H₂O)₂] + 4 H₂O", "what": "Binding of C₇H₃NO₄²⁻, to give Cu(II) with 1 × dipicolinate, at a net charge of 0", "ligand": {"name": "dipicolinate", "as_a_neutral_molecule": "C₇H₅NO₄", "SMILES_without_its_movable_protons,_and_with_its_donors_numbered": "[n:1]1c(C([O-:4])=[O:5])cccc1C([O-:2])=[O:3]"}, "about": "An equilibrium in water at 25 °C and infinite dilution, of the sort that decides what wet etches, cleans and polishes dissolve and keep in solution. A complex here has one central atom, and is given in its lowest form found, with whatever number of bound waters that has. Ions and ligands are crossed to fill series, so many of these species would really precipitate, polymerise or react further, or form too slowly to be seen, and none of that is considered.", "series": ["Binding of C₇H₃NO₄²⁻, to give M(II) with 1 × dipicolinate, at a net charge of 0", "Binding of L, with a charge of −2, to give Cu(II) with 1 × L, at a net charge of 0", "Binding of C₇H₃NO₄²⁻, to give Cu(II) with n × dipicolinate, at a net charge of +2 − 2n"], "method": {"solvent": "There are two models of the water, both inside a continuum. The fuller one gives each solute 12 explicit outer waters, beyond any that are bound to its centre. The other has no outer waters. The continuum has no hydrogen bonds, and hydrates small or highly charged ions too weakly, so without outer waters a reaction that neutralises charge is often too favourable by many powers of ten.", "structures": "The learned potential OrbMol-v2, with a cheap continuum and corrections from DFT, searched the number of bound waters, the donors, the protons' places, the shape and the conformation. The lowest forms were then relaxed in B3LYP-D4 by PySCF, in C-PCM water with SMD's radii, with def2-SVP on H to F, def2-TZVP on heavier atoms (less the main groups' f functions), and diffuse functions on N, chalcogens and halogens. They were ranked by their free energy in ωB97M-V, the main method, less 8 kJ/mol for each bound water, which is our estimate of its gain from outer waters. The lowest was given outer waters, as were any close second and any likely form with one or two more bound waters, which may last only among outer ones. The lowest of those was then taken, by that method and the potential's vibrations, or by DFT's own where those were in doubt. It's used in every method. The model with no outer waters uses the form from which that cluster was begun, which needn't be its own lowest. Except under its clusters, a species is described below as it is with no outer waters.", "outer_waters": "The learned potential searched about 250 arrangements of the outer waters on that form, and B3LYP-D4 relaxed the whole of the likeliest cluster in which the solute keeps its protons and ligands. Its vibrations are from one-sided differences of DFT's forces, less the potential's estimate of their anharmonic error. A solute X has the chemical potential of X(H₂O)₁₂, less that of (H₂O)₁₂ at a twelfth of the liquid's concentration. One minimum so stands for the liquid's many arrangements. Bound waters may come off as it relaxes, which leaves more than 12 outer ones, and those further ones are subtracted at water's own chemical potential. The solute's conformation isn't searched again among the waters, so it may keep an inner hydrogen bond that they would really open. A free ligand, or an ion with only water's ligands, usually has the mean of two or three independent searches. Any CCSD(T) value with outer waters is ωB97M-V's, plus what CCSD(T) changes in the reaction without them, in which each proton is for this counted as H₃O⁺ less H₂O. There is none if a species has another form among the waters.", "free_energies": "All methods share the terms for nuclear motion: a rigid rotor with B3LYP-D4's unscaled harmonic vibrations, from differences of its forces, with Grimme's free-rotor entropy for modes under about 100 cm⁻¹. Small imaginary wavenumbers, which waters' nearly free turns often give, count as real. The terms include the spin's multiplicity and the symmetry number, which for a complex and its clusters is that of its donors on the nearest ideal polyhedron, halved if it's chiral and its ligand isn't. A linear complex has the whole molecule's, if that is larger. Other forms, conformers and orbital degeneracy aren't counted. Solutes are at 1 mol/L, and water is the pure liquid.", "energies": "Final energies are single points by PySCF, in the def2-TZVPD basis with density fitting, in SMD's continuum of water at 25 °C, with SMD18's radii for Br and I and at least 2 Å for each metal. Elements past Kr have def2's scalar-relativistic core potentials, and there is no other relativity, no spin–orbit coupling and no counterpoise correction. The second continuum is C-PCM, with 1.2 times the van der Waals radii (1.32 Å for H, and at least 2.4 Å for metals) and no surface tensions. The values in a vacuum are on the same structures. There most ions with two or more negative charges don't bind their last electrons, which only the basis holds in. Open shells are unrestricted. Several fillings of the centre's open shell were tried where its levels lie close.", "water": "With outer waters, a water molecule's chemical potential is the step from (H₂O)₁₂ to (H₂O)₁₃, by the means of about 16 searches of each. Without them, it's that of one molecule in the continuum, at 55.34 mol/L.", "properties": "Charges, spins and Wiberg's bond orders are of ωB97M-V's orbitals in SMD, in intrinsic atomic orbitals that are built on the free atoms' Hartree–Fock orbitals. The frontier levels are that calculation's too, where the lowest empty one is often a diffuse state, and the dipole is about the centre of mass.", "tests": "Of 464 species that were searched again with twice the starts, 13 came out over 14 kJ/mol lower with outer waters, which is 2.5 powers of ten in a constant, and 13 as much higher. The largest fall was 25 kJ/mol. Of 925 searches of outer waters on ions that had several, 1 ended over 25 kJ/mol above their middle one, or the lower of two. Such a stray is left out, but wouldn't be noticed in a complex with a ligand, which nearly always has only one. In 189 reactions with no outer waters, ωB97M-V/def2-QZVPPD was 2.9 kJ/mol from the main method on average (4.2% of their free energies' mean size). In 189 reactions with no outer waters, ωB97M-V by Psi4 was 0.9 kJ/mol from the main method on average (1.3% of their free energies' mean size).", "runs": "The runs below include those on rival forms, whose warnings needn't apply to the forms that are used."}, "doubts": ["Some of these results are doubtful; see the notes after them."], "results": [{"model": "with 12 outer waters", "equation": "[Cu(H₂O)₆]²⁺ + C₇H₃NO₄²⁻ ⇌ [Cu(C₇H₃NO₄)(H₂O)₂] + 4 H₂O", "known_error": "Against 553 binding constants that were measured, or follow from measured constants, ωB97M-V's values with 12 outer waters were 2.5 powers of ten off on average (50% of their mean size), with a mean error of +1.8. The other methods' average misses were: PBE0-D3(BJ) 3.3, r²SCAN-D4 2.9, CCSD(T) 2.5 (on 131). Between like-charged cases that differ only in the ion or the ligand, the 2741 changes were off by 67% of their measured mean size, and 92% of the 1754 of a power of ten or more had the right sign. Within one oxidation state, the 2708 changes were off by 67% of their measured mean size, and 92% of the 1736 of a power of ten or more had the right sign. The check of ωB97M-V, whose marks were 2 powers of ten, 50% and 85%, was missed. For the 80 with a ligand that we class, like this one, as binding by three or more donors, the mean error was +6.2, with a standard deviation of 4.0. For the 77 with this case's charges, the mean error was +2.1, with a standard deviation of 2.1. For the 59 with this ion, the mean error was +2.8, with a standard deviation of 2.0. For the 3 with this ligand, the mean error was +4.0.", "scatter": "Independent searches of one solute's outer waters scatter by about 6 kJ/mol, which here is a standard deviation of about 1.3 in the value.", "log₁₀ K of binding": {"ωB97M-V": 13.5, "PBE0-D3(BJ)": 17.5, "r²SCAN-D4": 16.7}, "agreement": "The 3 methods agree in sign, and span 4.0, or 30% of ωB97M-V's value. They share the structures and the model of the water, whose errors aren't in that spread."}, {"model": "with no outer waters", "equation": "[Cu(H₂O)₆]²⁺ + C₇H₃NO₄²⁻ ⇌ [Cu(C₇H₃NO₄)(H₂O)₂] + 4 H₂O", "known_error": "Against 553 binding constants that were measured, or follow from measured constants, ωB97M-V's values with no outer waters were 9.3 powers of ten off on average (185% of their mean size), with a mean error of +9.3. The other methods' average misses were: PBE0-D3(BJ) 10.0, r²SCAN-D4 10.1, LC-ωPBE-D3(BJ) 10.4, CCSD(T) 9.1 (on 188). Between like-charged cases that differ only in the ion or the ligand, the 2741 changes were off by 121% of their measured mean size, and 93% of the 1754 of a power of ten or more had the right sign. Within one oxidation state, the 2708 changes were off by 120% of their measured mean size, and 93% of the 1736 of a power of ten or more had the right sign. The check of ωB97M-V, whose marks were 2 powers of ten, 50% and 85%, was missed. For the 80 with a ligand that we class, like this one, as binding by three or more donors, the mean error was +16.8, with a standard deviation of 9.9. For the 77 with this case's charges, the mean error was +10.2, with a standard deviation of 3.4. For the 59 with this ion, the mean error was +9.6, with a standard deviation of 5.4. For the 3 with this ligand, the mean error was +11.6.", "log₁₀ K of binding": {"ωB97M-V": 24.9, "PBE0-D3(BJ)": 27.1, "r²SCAN-D4": 28.3, "LC-ωPBE-D3(BJ)": 29.1}, "agreement": "The 4 methods agree in sign, and span 4.2, or 17% of ωB97M-V's value. They share the structures and the model of the water, whose errors aren't in that spread.", "in_another_continuum": {"ωB97M-V in C-PCM": 32.6}}], "free_energy's_parts_kJ_per_mol": {"ωB97M-V energy in a vacuum": -1536.3, "ωB97M-V SMD solvation": 1459.3, "B3LYP-D4 nuclear motion, with spin and symmetry": -65.3, "total with no outer waters": -142.2, "ωB97M-V change to the model with outer waters": 65.4, "total with 12 outer waters": -76.8}, "species": [{"species": "[Cu(H₂O)₆]²⁺", "spin": "doublet", "spins_tried": ["doublet"], "ωB97M-V_⟨S²⟩": 0.751, "coordination_number": 6, "shape": "octahedral", "bonds_to_the_centre": [{"donor": "H₂O", "B3LYP-D4_lengths_Å": [2.022, 2.025, 2.027, 2.028, 2.302, 2.309], "ωB97M-V_bond_orders": [0.18, 0.18, 0.18, 0.18, 0.07, 0.07]}], "ωB97M-V_charges_e": {"Cu": 1.49, "H₂O, on average": 0.09}, "ωB97M-V_spin_on_the_centre": 0.81, "most_positive_proton": {"on": "O", "ωB97M-V_charge_e": 0.442, "B3LYP-D4_bond_length_Å": 0.973}, "ωB97M-V_levels_eV": {"highest filled": -11.1, "lowest empty": -1.126}, "ωB97M-V_dipole_D": 3.8, "ωB97M-V_SMD_solvation_energy_kJ_per_mol": -919.8, "B3LYP-D4_zero_point_energy_kJ_per_mol": 385.2, "B3LYP-D4_symmetric_stretch_of_the_bonds_to_the_centre_cm⁻¹": 373, "symmetry_number": 24, "searched": {"relaxations by the learned potential": 264, "constitutions ranked by DFT": 8, "forms that DFT began to relax": 6}, "other_forms": [{"form": "[Cu(H₂O)₅]²⁺", "spin": "doublet", "shape": "square pyramidal", "donors": {"H₂O": 5}, "free_energy_above_it_with_no_outer_waters_kJ_per_mol": {"ωB97M-V": 5.5, "PBE0-D3(BJ)": 2.9, "r²SCAN-D4": 5.8, "LC-ωPBE-D3(BJ)": -0.2}}, {"form": "[Cu(H₂O)₄]²⁺", "spin": "doublet", "shape": "square planar", "donors": {"H₂O": 4}, "free_energy_above_it_with_no_outer_waters_kJ_per_mol": {"ωB97M-V": 33.1, "PBE0-D3(BJ)": 29.0, "r²SCAN-D4": 35.6, "LC-ωPBE-D3(BJ)": 23.6}}], "its_clusters_with_outer_waters": [{"hydrogen_bonds_given_to_the_outer_waters": 12, "hydrogen_bonds_taken_from_them": 5, "ωB97M-V_charge_on_them_e": 0.58, "B3LYP-D4_bonds_to_the_centre_Å": {"H₂O": [2.018, 2.023, 2.03, 2.035, 2.403, 2.435]}, "ωB97M-V_chemical_potential_less_that_with_no_outer_waters_kJ_per_mol": -25.5}, {"hydrogen_bonds_given_to_the_outer_waters": 12, "hydrogen_bonds_taken_from_them": 4, "ωB97M-V_charge_on_them_e": 0.6, "B3LYP-D4_bonds_to_the_centre_Å": {"H₂O": [1.963, 1.994, 2.066, 2.082, 2.33, 2.508]}, "ωB97M-V_chemical_potential_less_that_with_no_outer_waters_kJ_per_mol": -27.8}, {"hydrogen_bonds_given_to_the_outer_waters": 12, "hydrogen_bonds_taken_from_them": 4, "ωB97M-V_charge_on_them_e": 0.62, "B3LYP-D4_bonds_to_the_centre_Å": {"H₂O": [2.004, 2.019, 2.022, 2.033, 2.425, 2.428]}, "ωB97M-V_chemical_potential_less_that_with_no_outer_waters_kJ_per_mol": -25.9}]}, {"species": "C₇H₃NO₄²⁻", "spin": "singlet", "ωB97M-V_most_negative_donor's_charge_e": -0.77, "ωB97M-V_levels_eV": {"highest filled": -9.342, "lowest empty": 0.897}, "ωB97M-V_dipole_D": 13.99, "ωB97M-V_SMD_solvation_energy_kJ_per_mol": -827.9, "B3LYP-D4_zero_point_energy_kJ_per_mol": 243.1, "symmetry_number": 2, "searched": {"relaxations by the learned potential": 220, "constitutions ranked by DFT": 1, "forms that DFT began to relax": 4}, "its_clusters_with_outer_waters": [{"hydrogen_bonds_given_to_the_outer_waters": 0, "hydrogen_bonds_taken_from_them": 9, "ωB97M-V_charge_on_them_e": -0.62, "ωB97M-V_chemical_potential_less_that_with_no_outer_waters_kJ_per_mol": -27.3}, {"hydrogen_bonds_given_to_the_outer_waters": 0, "hydrogen_bonds_taken_from_them": 9, "ωB97M-V_charge_on_them_e": -0.6, "ωB97M-V_chemical_potential_less_that_with_no_outer_waters_kJ_per_mol": -18.4}, {"hydrogen_bonds_given_to_the_outer_waters": 0, "hydrogen_bonds_taken_from_them": 10, "ωB97M-V_charge_on_them_e": -0.66, "ωB97M-V_chemical_potential_less_that_with_no_outer_waters_kJ_per_mol": -28.1}]}, {"species": "[Cu(C₇H₃NO₄)(H₂O)₂]", "spin": "doublet", "spins_tried": ["doublet"], "ωB97M-V_⟨S²⟩": 0.752, "coordination_number": 5, "shape": "square pyramidal", "opposite_each_other": ["H₂O and ring N of C₇H₃NO₄", "carboxyl O of C₇H₃NO₄ and carboxyl O of C₇H₃NO₄"], "bonds_to_the_centre": [{"donor": "ring N of C₇H₃NO₄", "B3LYP-D4_lengths_Å": [1.916], "ωB97M-V_bond_orders": [0.27]}, {"donor": "carboxyl O of C₇H₃NO₄", "B3LYP-D4_lengths_Å": [2.033, 2.033], "ωB97M-V_bond_orders": [0.2, 0.2]}, {"donor": "H₂O", "B3LYP-D4_lengths_Å": [2.003, 2.284], "ωB97M-V_bond_orders": [0.16, 0.07]}], "ωB97M-V_charges_e": {"Cu": 1.4, "C₇H₃NO₄": -1.54, "H₂O, on average": 0.07}, "ωB97M-V_spin_on_the_centre": 0.72, "most_positive_proton": {"on": "O", "ωB97M-V_charge_e": 0.445, "B3LYP-D4_bond_length_Å": 0.972}, "ωB97M-V_levels_eV": {"highest filled": -9.963, "lowest empty": -0.577}, "ωB97M-V_dipole_D": 6.31, "ωB97M-V_SMD_solvation_energy_kJ_per_mol": -165.3, "B3LYP-D4_zero_point_energy_kJ_per_mol": 379.3, "symmetry_number": 1, "searched": {"relaxations by the learned potential": 264, "constitutions ranked by DFT": 32, "forms that DFT began to relax": 9}, "other_forms": [{"form": "[Cu(C₇H₃NO₄)(H₂O)₃]", "spin": "doublet", "shape": "octahedral", "donors": {"ring N of C₇H₃NO₄": 1, "carboxyl O of C₇H₃NO₄": 2, "H₂O": 3}, "free_energy_above_it_with_no_outer_waters_kJ_per_mol": {"ωB97M-V": 4.5, "PBE0-D3(BJ)": 8.5, "r²SCAN-D4": 6.8, "LC-ωPBE-D3(BJ)": 10.7}}, {"form": "[Cu(C₇H₃NO₄)(H₂O)]", "spin": "doublet", "shape": "square planar", "donors": {"ring N of C₇H₃NO₄": 1, "carboxyl O of C₇H₃NO₄": 2, "H₂O": 1}, "free_energy_above_it_with_no_outer_waters_kJ_per_mol": {"ωB97M-V": 7.4, "PBE0-D3(BJ)": 4.1, "r²SCAN-D4": 7.7, "LC-ωPBE-D3(BJ)": 2.8}}], "B3LYP-D4_harmonic_wavenumbers_cm⁻¹": "42 45 62 75 97 102 116 135 161 177 189 202 222 269 272 297 328 389 404 428 437 445 480 487 556 596 656 696 698 740 779 816 818 876 926 972 1048 1058 1094 1151 1207 1213 1309 1375 1401 1460 1506 1572 1584 1645 1646 1656 1674 3212 3229 3232 3738 3761 3809 3838", "B3LYP-D4_atoms_Å": "Cu 0.000 0.000 0.000; N 0.666 1.771 0.300; C 1.285 2.016 1.453; C 1.299 0.806 2.373; O 0.707 -0.234 1.891; O 1.841 0.868 3.481; C 1.816 3.283 1.693; C 1.668 4.257 0.697; C 1.001 3.961 -0.499; C 0.498 2.671 -0.665; C -0.271 2.112 -1.852; O -0.632 0.881 -1.719; O -0.508 2.822 -2.834; H 2.326 3.499 2.632; H 2.073 5.258 0.856; H 0.871 4.710 -1.281; O 1.819 -0.979 -0.975; O -1.160 -1.631 -0.070; H 2.161 -1.729 -0.463; H -1.332 -1.967 -0.967; H -0.822 -2.389 0.435; H 1.632 -1.345 -1.854", "forms_compared_with_outer_waters": {"about": "Each is from its own search, and as DFT left it. Their free energies are by ωB97M-V and the learned potential's vibrations, and are unsure by about 10 kJ/mol. ", "forms": [{"form": "[Cu(C₇H₃NO₄)(H₂O)₂]", "spin": "doublet", "shape": "square pyramidal", "donors": {"ring N of C₇H₃NO₄": 1, "carboxyl O of C₇H₃NO₄": 2, "H₂O": 2}, "free_energy_kJ_per_mol": 0}, {"form": "[Cu(C₇H₃NO₄)(H₂O)₃]", "spin": "doublet", "shape": "octahedral", "donors": {"ring N of C₇H₃NO₄": 1, "carboxyl O of C₇H₃NO₄": 2, "H₂O": 3}, "free_energy_kJ_per_mol": 1}]}, "its_clusters_with_outer_waters": [{"hydrogen_bonds_given_to_the_outer_waters": 4, "hydrogen_bonds_taken_from_them": 5, "ωB97M-V_charge_on_them_e": 0.01, "B3LYP-D4_bonds_to_the_centre_Å": {"ring N of C₇H₃NO₄": [1.929], "carboxyl O of C₇H₃NO₄": [2.051, 2.054], "H₂O": [1.955, 2.253]}, "ωB97M-V_chemical_potential_less_that_with_no_outer_waters_kJ_per_mol": -21.7}], "the_first_cluster's_B3LYP-D4_atoms_Å": "Cu 0.000 0.000 0.000; N 0.727 1.769 0.250; C 1.357 2.029 1.394; C 1.328 0.854 2.353; O 0.601 -0.130 1.957; O 1.979 0.878 3.407; C 1.954 3.273 1.593; C 1.857 4.219 0.565; C 1.190 3.910 -0.627; C 0.628 2.641 -0.751; C -0.107 2.072 -1.948; O -0.556 0.877 -1.773; O -0.228 2.734 -2.986; H 2.475 3.492 2.525; H 2.309 5.205 0.693; H 1.110 4.631 -1.441; O 1.914 -0.900 -0.776; O -1.090 -1.623 0.014; H 2.309 -1.489 -0.092; H -1.459 -1.925 -0.864; H -0.553 -2.396 0.352; H 1.785 -1.463 -1.586; O 2.644 -1.846 3.808; H 1.732 -2.216 3.820; H 2.487 -0.875 3.768; O 1.512 -2.380 -3.011; H 1.062 -3.188 -2.682; H 0.798 -1.860 -3.445; O -0.021 -4.453 -1.875; H -0.158 -5.326 -2.274; H -0.838 -3.928 -2.070; O -0.631 -0.830 -3.870; H -0.605 -0.205 -3.104; H -0.783 -0.224 -4.627; O -1.982 -2.613 -2.303; H -2.956 -2.716 -2.424; H -1.659 -2.017 -3.018; O -0.936 1.496 -5.399; H -1.847 1.741 -5.621; H -0.748 1.959 -4.549; O -0.059 -2.426 3.356; H -0.086 -3.073 2.629; H 0.082 -1.570 2.890; O 2.894 -2.587 1.160; H 3.724 -3.062 1.005; H 2.908 -2.308 2.110; O 0.386 -3.732 0.762; H 1.316 -3.416 0.842; H 0.317 -4.154 -0.125; O 4.164 -2.580 5.998; H 3.594 -2.311 5.239; H 3.590 -2.505 6.775; O 3.591 1.220 -1.293; H 3.009 0.441 -1.118; H 4.392 0.844 -1.685; O -4.699 -2.957 -2.537; H -4.944 -3.527 -3.283; H -5.180 -2.129 -2.698"}], "notes_on_the_results": {"doubts": ["C₇H₃NO₄²⁻: In a cluster with outer waters: It has an imaginary wavenumber of 101i cm⁻¹, which was counted as real, so it may not be a minimum."]}, "run_times": ["a search by a learned potential (OrbMol-v2, with a cheap continuum), with single points by B3LYP-D4 in C-PCM water in PySCF, 2 runs (3 to 19 atoms): 18 to 197 s each on 8 vCPUs (AMD EPYC).", "relaxation of the likeliest forms by B3LYP-D4 in C-PCM water, in PySCF, 2 runs (15 to 19 atoms): 333 to 597 s each on 8 vCPUs (AMD EPYC).", "a search by a learned potential (OrbMol-v2, with a cheap continuum), with single points and forces by B3LYP-D4 in C-PCM water in PySCF (19 atoms): 230 s on 8 vCPUs (AMD EPYC).", "relaxation of the likeliest forms by B3LYP-D4 in C-PCM water, in PySCF (3 atoms): 17 s on 4 vCPUs (AMD EPYC).", "vibrations by B3LYP-D4 in C-PCM water, in PySCF (3 atoms): 5 s on 4 vCPUs (AMD EPYC).", "def2-TZVPD single points in PySCF, in four functionals in SMD water, and in ωB97M-V also in C-PCM and a vacuum, 8 runs (3 to 19 atoms): 11 to 1,149 s each on 4 vCPUs (AMD EPYC).", "vibrations by B3LYP-D4 in C-PCM water, in PySCF, 7 runs (13 to 25 atoms): 98 to 1,469 s each on 16 vCPUs (AMD EPYC, Intel Xeon).", "a search of outer waters by a learned potential (OrbMol-v2, with a cheap continuum), 8 runs (51 to 61 atoms): 582 to 1,605 s each on 32 vCPUs (AMD EPYC, Intel Xeon).", "relaxation with outer waters by B3LYP-D4 in C-PCM water, in PySCF, 6 runs (51 to 55 atoms): 709 to 1,567 s each on 16 vCPUs (AMD EPYC).", "vibrations with outer waters by B3LYP-D4 in C-PCM water, in PySCF, 20 runs (51 to 58 atoms): 1,561 to 2,321 s each on 32 vCPUs (AMD EPYC, Intel Xeon).", "def2-TZVPD single points in PySCF, in three functionals in SMD water, 3 runs (55 atoms): 1,244 to 1,498 s each on 16 vCPUs (AMD EPYC).", "a search by a learned potential (OrbMol-v2, with a cheap continuum), with single points by B3LYP-D4 in C-PCM water in PySCF (15 atoms): 181 s on 16 vCPUs (AMD EPYC).", "def2-TZVPD single points in PySCF, in three functionals in SMD water, 5 runs (51 to 61 atoms): 611 to 1,654 s each on 32 vCPUs (AMD EPYC).", "a search by a learned potential (OrbMol-v2, with a cheap continuum), with single points and forces by B3LYP-D4 in C-PCM water in PySCF (31 atoms): 1,539 s on 16 vCPUs (Intel Xeon).", "relaxation of the likeliest forms by B3LYP-D4 in C-PCM water, in PySCF, 2 runs (25 to 28 atoms): 394 to 944 s each on 16 vCPUs (AMD EPYC).", "def2-TZVPD single points in PySCF, in four functionals in SMD water, and in ωB97M-V also in C-PCM and a vacuum, 3 runs (22 to 28 atoms): 1,070 to 1,718 s each on 8 vCPUs (AMD EPYC).", "relaxation with outer waters by B3LYP-D4 in C-PCM water, in PySCF, 2 runs (58 to 61 atoms): 1,179 to 2,152 s each on 32 vCPUs (AMD EPYC)."]}